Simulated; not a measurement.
{"formula": "Cu3Sn", "space_group": "P6_3/mmc", "property": "surface energy and work function", "of": {"face": "(1 0 -1 0)", "termination": "Sn, with Cu at 0.11 Å beneath it as cut"}, "method": {"name": "r²SCAN on a slab", "program": "dft", "known_error": "In our r²SCAN tests, work functions were 0.2 eV too low on average and up to 0.7 (37 faces of 16 crystals), and five elements' mean surface energies within 21% of measurement; compounds' are untested."}, "notes": ["The surface stress is rough: in our test on one face of a metal, it went from 0.8 to 1.9 N/m with the mesh and the thickness.", "The cut breaks 34.0 Cu–Sn (2.73 to 2.76 Å) and 17.0 Cu–Cu (2.94 Å) bonds per nm², for the two new faces together.", "The slab is bare and stoichiometric. A learned potential (PET-OMat) chose its cut and starting positions, from which r²SCAN relaxed it. A reconstruction may have been missed, and no other thickness was tried.", "The values leave out spin–orbit coupling.", "The remaining notes are on the crystal's structure and ground state.", "r²SCAN puts grey tin, the reference for Sn, about 0.1 eV per atom too far below white tin, the metal (against the real difference in Mehl et al., arXiv:2010.07168). So a metal's formation energy can be about 0.1 eV too high for each Sn atom, as our fit to measured intermetallics also finds, with a wide scatter. That changes its energy above the hull only where elemental Sn is a competing phase."], "values": {"surface_energy_J_per_m2": 0.93, "work_function_eV": 4.49, "tensile_surface_stress_averaged_over_directions_N_per_m": 2.3, "outer_atoms_move_out_from_slab_middle_A": {"Sn": 0.08}}, "structure": {"cell": {"a": 5.512, "c": 4.27}, "sites": [["Cu", "6h", 0.8446, 0.6892, 0.25], ["Sn", "2c", "1/3", "2/3", 0.25]], "relaxed_in": "r²SCAN", "starting_structure": "a calculated one from the Materials Project", "slab": {"atoms": 24, "thickness_A": 14.3, "surface_cell": {"a": 4.27, "b": 5.51, "gamma": 90.0}}}, "ground_state": {"method": "r²SCAN", "program": "dft", "energy_above_hull_meV_per_atom": 26, "magnetic_order": "none"}, "run_times": {"this_property": ["The learned potential PET-OMat, first guess at the structure, which DFT may not use (8 atoms): 10 s on 4 vCPUs (Intel Xeon).", "The learned potential PET-OMat, screening and relaxations of candidate slabs, 3 runs (at most 112 atoms): from 21 s (1 face) to 2.2 min (12 faces) on 16 vCPUs, summing to 3.6 min.", "r²SCAN relaxation in a fixed cell, 3 runs (cell with vacuum, 5 steps): from 16 s (24 atoms, 49 k-points) to 47 s (32 atoms, 49 k-points) on 16 vCPUs (AMD EPYC), summing to 91 s.", "r²SCAN single point, 4 runs: from 43 s (8 atoms, 1,820 k-points) to 2.7 min (24 atoms, 130 k-points, cell with vacuum) on 4 vCPUs, summing to 5.5 min.", "r²SCAN single point, 2 runs (100 k-points, cell with vacuum): 19 s (24 atoms) and 53 s (32 atoms) on 16 vCPUs (AMD EPYC).", "Together these used 2.1 vCPU-hours.", "These runs were for 3 cuts of its faces together."]}}